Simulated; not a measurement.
{"fragment": "O2", "formula": "O2", "face": "Al₃Sc(111)", "about": "Part of a network of reactions for the thermal atomic layer deposition of Al3Sc on itself. The slab was cut from the crystal at rev-vdW-DF2's lattice (a = 4.094 Å), and is 7.3 Å thick, with its lowest 50% of atoms held and Al and Sc outermost. In rev-vdW-DF2 it had the lowest surface energy of 9 endings of 5 low-index faces that aren't polar, each in its smallest cell, at chemical potentials midway between those of the film's equilibria with its two neighbouring solids. In rev-vdW-DF2's tests of this slab with Cl, CO and an adatom, a finer k-mesh than the energies' moved an energy of adsorption by up to 0.03 eV (2.3%), a wider cell (where the site was the same) by 0.04 eV (2.8%), and more held layers by 0.11 eV (7.6%), where the percentages are of those energies' mean size.", "method": "Plane-wave PAW DFT. rev-vdW-DF2 made the structures and vibrations, from starts that learned potentials proposed, and r²SCAN+rVV10, optB88-vdW and RPBE are single points on those structures. optB88-vdW is close kin to rev-vdW-DF2, so their agreement shows little, and RPBE has no dispersion, so it binds large fragments too weakly. A star marks what is adsorbed. Each fragment is alone in its cell on a clean face, where a film that grows is crowded and rough. Energies are electronic, with no zero-point energy unless they say so. The slab is Al48Sc16, with its lowest 32 atoms held, in a cell of 1.16 nm² by 22.5 Å, with a dipole correction. Its k-mesh is 2×2 shifted for structures and 3×3 shifted for energies, which are extrapolated from a Gaussian smearing of 0.2 eV. Each energy had a search for lower electronic states. rev-vdW-DF2's also tested for a magnet, and the other methods have spin only where it found one. Free molecules and solids were relaxed in rev-vdW-DF2 too, in cells and meshes of their own, and each method has one cutoff for them and the slab. Atoms count as bonded within 1.22 times the sum of their covalent radii plus 0.1 Å, and hollows of different stacking aren't told apart. Wavenumbers are with the slab held still, so by the reduced mass the stretch of a bond to one of its atoms is too low, by up to about half where that atom is much the lighter.", "search": "The learned potential PET-MAD relaxed 40 starts, which were made by bringing the free molecule down onto the face, and as that could put its centre on the slab, 24 more that were docked. It then tried 16 changes to the lowest. Another learned potential relaxed 48 more starts. DFT relaxed 2 of the proposed structures.", "known_errors": ["Against 9 binding energies of H, O and small molecules on Ru, Rh and Ir, derived from measurements, the mean absolute error was 0.33 eV (29% of the mean size) in rev-vdW-DF2, 0.49 (43%) in r²SCAN+rVV10, 0.33 (29%) in optB88-vdW and 0.29 (25%) in RPBE. In rev-vdW-DF2, all of them were too strong. RPBE's error is mostly that of NH₃ and two alkanes, which it binds too weakly or not at all. In rev-vdW-DF2, 7 differences between them of over 0.2 eV (0.61 on average) were 25% off, and 100% had the right sign. So rev-vdW-DF2 missed our pass mark (0.2 eV and 25%, with differences under 50% off and 85% right in sign). Trends between faces are barely tested. No measured case had a halogen, a precursor or a large ligand, or was on Mo or a compound.", "A random 75 early fragments were searched again, about three times as hard and from another seed. In rev-vdW-DF2 that found a state over 0.1 eV lower (3% of a mean formation energy) in 6 of them, by at most 0.8 eV. The larger ones among them had had about 50 to 65 starts on PET-MAD, where later ones have 112."], "first_starts_that_became_something_else_on_PET-MAD": {"2 O*": 37}, "adsorption_energy_eV": {"reaction": "O2(g) → O2*", "unpaired_electrons_in_the_gas": 2, "rev-vdW-DF2": -3.69, "r²SCAN+rVV10": -3.62, "optB88-vdW": -3.84, "RPBE": -2.86, "range": "0.98 eV, 28% of their mean size (0.22 eV without RPBE)", "signs": "agree"}, "formation_energy_eV": {"reaction": "2 H2O(g) → O2* + 2 H2(g)", "rev-vdW-DF2": 1.16, "r²SCAN+rVV10": 1.35, "optB88-vdW": 0.93, "RPBE": 1.86, "range": "0.93 eV, 70% of their mean size (0.42 eV without RPBE)", "signs": "agree"}, "desorption": {"about": "Whole, by detailed balance with an ideal gas, assuming that every collision sticks with no barrier, on 15 sites a nm². It may react sooner. The adsorbate's atoms vibrate harmonically on a rigid slab, with imaginary modes and those under 50 cm⁻¹ raised to that, which understates the entropy of what is loosely bound.", "°C": [200, 300, 400], "rev-vdW-DF2_zero_point_change_on_adsorbing_eV": 0.02, "free_energy_of_adsorption_at_10_Pa_eV": {"rev-vdW-DF2": [-2.51, -2.27, -2.03], "r²SCAN+rVV10": [-2.44, -2.2, -1.96], "optB88-vdW": [-2.67, -2.42, -2.19], "RPBE": [-1.68, -1.44, -1.2]}, "log10_rate_constant_per_s": {"rev-vdW-DF2": [-22.6, -15.9, -11.1], "r²SCAN+rVV10": [-21.9, -15.3, -10.6], "optB88-vdW": [-24.2, -17.2, -12.3], "RPBE": [-13.8, -8.5, -4.9], "range": [10.4, 8.7, 7.4], "range_without_RPBE": [2.3, 1.9, 1.7]}}, "in_rev-vdW-DF2": {"bonded": "O to 1 Sc; O to 2 Al and 1 Sc", "bonds_to_the_slab_Å": {"O1–Sc(s)": [1.97], "O2–Al(s)": [1.92, 1.93], "O2–Sc(s)": [2.21]}, "own_bonds_Å": {"O1–O2": 1.56}, "bader_charge_e": -1.69, "bader_charges_e": {"O1": -0.57, "O2": -1.12}, "work_function_eV": {"clean": 4.43, "with_it": 4.71}, "d_band_centre_of_the_bonded_atoms_when_clean_eV": 1.95, "largest_move_of_a_slab_atom_Å": 0.21, "wavenumbers_cm-1": "99 209 271 323 435 536", "structure_Å": "O1 0.00 0.00 1.84; O2 1.13 0.60 0.95; Sc(s) -0.61 -0.40 0.01; Al(s) 2.35 -0.52 -0.03; Al(s) 0.80 2.22 -0.03"}, "doubts": ["Some of these results are doubtful; see the notes after them."], "notes_on_the_results": {"doubts": ["In DFT 1 of its 2 starts didn't stay whole, and the lowest of those became 2 O*, so this minimum may be a high and short-lived one, whose energy is no guide to how strongly the face binds it."]}, "run_times": ["a search for a fragment's poses with the learned potential PET-MAD (66 atoms): 236 s on 16 vCPUs (Intel Xeon).", "relaxations with a learned potential, and not DFT (66 atoms): 5 s on one shared H100.", "rev-vdW-DF2 relaxation of a slab, 3 runs (64 to 66 atoms): 17 to 91 s each on 16 vCPUs (AMD EPYC, Intel Xeon).", "rev-vdW-DF2 single point on a slab, with a search for lower electronic states, 3 runs (64 to 66 atoms): 12 to 131 s each on 16 vCPUs (AMD EPYC).", "r²SCAN+rVV10 single point on a slab, with a search for lower electronic states, 2 runs (64 to 66 atoms): 57 to 69 s each on 16 vCPUs (AMD EPYC).", "optB88-vdW single point on a slab, with a search for lower electronic states, 2 runs (64 to 66 atoms): 19 to 29 s each on 16 vCPUs (AMD EPYC).", "RPBE single point on a slab, with a search for lower electronic states, 2 runs (64 to 66 atoms): 15 to 25 s each on 16 vCPUs (AMD EPYC).", "rev-vdW-DF2 force constants of an adsorbate by finite differences in the DFT code (66 atoms): 86 s on 16 vCPUs (AMD EPYC)."]}